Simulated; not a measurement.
{"formula": "Hg3Se2Br2", "space_group": "C2/m", "property": "relaxed structure and ground state", "method": {"name": "r²SCAN", "program": "ABINIT 10.8.3", "in_general": "The crystal is relaxed with density functional theory in ABINIT, a plane-wave PAW code, using r²SCAN, a meta-GGA functional, with spin. DFT starts from a learned potential's guess (PET-MAD or PET-OMat) where that lies near the starting structure, and from the starting structure too where the guess goes far. A few collinear magnetic orders are tried wherever a moment survives, and the relaxation keeps the starting symmetry unless such an order lowers it. All this is at 0 K, for perfectly ordered crystals, without zero-point energy, spin–orbit coupling, a Hubbard U or long-range dispersion forces. ABINIT's PAW files are the JTH set, which was made with PBE."}, "values": {"volume_Å3_per_atom": 30.21, "density_g_per_cm3": 7.22, "formation_energy_eV_per_atom": -0.448, "band_gap_eV": 1.78, "least_direct_gap_eV": 1.89, "magnetic_order": "none"}, "structure": {"cell": {"a": 17.875, "b": 9.519, "c": 9.943, "beta": 90.64}, "sites": [["Hg", "4e", 0.25, 0.25, 0], ["Hg", "4g", 0, 0.2358, 0], ["Hg", "4i", 0.2297, 0, 0.2845], ["Hg", "4i", 0.4749, 0, 0.7294], ["Hg", "8j", 0.1227, 0.2251, 0.7041], ["Se", "8j", 0.018, 0.2354, 0.2532], ["Se", "8j", 0.236, 0.2636, 0.2536], ["Br", "4i", 0.1212, 0, 0.5085], ["Br", "4i", 0.1268, 0, 0.9763], ["Br", "4i", 0.3788, 0, 0.472], ["Br", "4i", 0.3765, 0, 0.0192]], "relaxed_in": "r²SCAN", "starting_structure": "a measured one from the Crystallography Open Database", "before_relaxation": {"space_group": "C2/m", "cell": {"a": 17.529, "b": 9.408, "c": 9.775, "beta": 90.49}, "sites": [["Hg", "4e", 0.25, 0.25, 0], ["Hg", "4g", 0, 0.2354, 0], ["Hg", "4i", 0.227, 0, 0.2855], ["Hg", "4i", 0.4751, 0, 0.7295], ["Hg", "8j", 0.124, 0.2236, 0.7012], ["Se", "8j", 0.0182, 0.2355, 0.2549], ["Se", "8j", 0.2347, 0.264, 0.254], ["Br", "4i", 0.1176, 0, 0.51], ["Br", "4i", 0.1259, 0, 0.9776], ["Br", "4i", 0.3757, 0, 0.4783], ["Br", "4i", 0.3769, 0, 0.025]]}}, "measured": ["Measured at an unlisted temperature: a = 17.529 Å, b = 9.408 Å, c = 9.775 Å and β = 90.49° (Journal of Alloys and Compounds 365, 121, 2004; COD 1532891). The relaxed volume is 5.0% larger. In the measured cell, the relaxed fractional coordinates put every atom within 0.09 Å of its measured place."], "notes_on_the_results": {"notes": ["Relaxed Hg₃Se₂Br₂: space group C2/m, 28 atoms in the primitive cell, 30.21 Å³ per atom, 7.22 g/cm³", "Neighbours: Hg1, Hg2 and Hg4 have 2 Se at 2.53 to 2.54 Å (170 to 180° apart) and 4 Br at 3.07 to 3.63 Å. Hg3 and Hg5 have 2 Se at 2.53 to 2.56 Å (160 to 165° apart), 4 Br at 2.89 to 3.80 Å and 4 Hg at 3.69 to 3.73 Å. Se1 and Se2 have 3 Hg at 2.53 to 2.56 Å. Br1 has 3 Hg (2 at 2.89 and 1 at 2.97 Å). Br2 has 7 Hg at 3.20 to 3.56 Å. Br3 has 5 Hg at 3.07 to 3.31 Å. Br4 has 9 Hg at 3.29 to 3.80 Å.", "Formation energy: −0.448 eV per atom, from solid Hg (space group R-3m), trigonal Se (space group P3_121) and solid Br₂ (space group Cmce).", "Magnetism: no moments survive from a start with parallel spins.", "Band gap (r²SCAN): 1.78 eV, indirect, from the zone-boundary point k = (1, 0, 0) to Γ. The least direct gap is 1.89 eV, at Γ. Here k is in the reciprocal axes of the conventional cell."]}, "run_times": {"this_calculation": ["ABINIT, r²SCAN single point (28 atoms, 6 k-points, spin-polarised, light settings): 16 min on 16 vCPUs (AMD EPYC).", "The learned potential PET-OMat, finite-difference Hessian to precondition DFT's relaxation, 2 runs (28 atoms): 10 to 12 s each on 4 vCPUs (AMD EPYC).", "ABINIT, r²SCAN relaxation, 2 runs (28 atoms): 37 min (6 k-points, 4 steps) and 88 min (36 k-points, 3 steps) on 16 vCPUs (AMD EPYC).", "ABINIT, r²SCAN single point with band energies (28 atoms, 18 k-points, bands at 60 k-points): 39 min on 16 vCPUs (AMD EPYC).", "Together these used 48 vCPU-hours."]}}